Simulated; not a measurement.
{"formula": "SrNb2O6", "space_group": "P2_1/c", "property": "surface energy and band edges", "of": {"face": "(0 0 1)", "termination": "2 O, with Sr at 0.15 Å beneath it as cut"}, "method": {"name": "r²SCAN on a slab, with HSE06 for the band edges that are marked so", "program": "dft", "known_error": "In our tests on ten faces, ionisation energies were on average 0.4 eV off in HSE06 and 0.8 in r²SCAN, and up to 1.1 and 1.7 too low (MgO), and seven faces' affinities 0.3 and 0.4 eV off on average, and up to 0.9 and 1.2; the surface energy is untested."}, "notes": ["Those differ slightly, which adds to the error of any difference between the runs, and can by itself fail a check.", "The band edges are the crystal's own, and leave out the face's states in the gap.", "The cut breaks 13.9 Sr–O (2.54 to 2.60 Å) and 9.3 Nb–O (2.17 Å) bonds per nm², for the two new faces together.", "The slab is bare and stoichiometric. A learned potential (PET-OMat) chose its cut and starting positions, from which r²SCAN relaxed it, with its middle held. A reconstruction may have been missed.", "The remaining notes are on the crystal's structure and ground state.", "In a wide-gap oxide of Ti, V, Nb, Ta, Mo or W, the gap in r²SCAN is typically 0 to 15% below the measured edge of absorption, by our tests."], "caution": "Some of these results are doubtful; see the notes after them.", "structure": {"cell": {"a": 7.717, "b": 5.601, "c": 11.046, "beta": 90.32}, "sites": [["Sr", "4e", 0.2499, 0.0352, 0.0391], ["Nb", "4e", 0.0122, 0.5258, 0.144], ["Nb", "4e", 0.4765, 0.0336, 0.3573], ["O", "4e", 0.0336, 0.7187, 0.9743], ["O", "4e", 0.0483, 0.6373, 0.712], ["O", "4e", 0.2486, 0.1408, 0.3711], ["O", "4e", 0.2508, 0.0328, 0.6462], ["O", "4e", 0.4491, 0.6421, 0.7129], ["O", "4e", 0.4668, 0.7195, 0.9743]], "relaxed_in": "r²SCAN", "starting_structure": "a measured one from the Crystallography Open Database", "slab": {"atoms": 72, "thickness_A": 22.1, "surface_cell": {"a": 5.6, "b": 7.72, "gamma": 90.0}}}, "values": {"surface_energy_J_per_m2": 1.2, "ionisation_energy_eV": 6.86, "electron_affinity_eV": 3.33, "ionisation_energy_hse06_eV": 7.63, "electron_affinity_hse06_eV": 3.1, "gap_at_face_eV": 2.93, "filled_surface_states_above_valence_top_eV": 0.6, "tensile_surface_stress_averaged_over_directions_N_per_m": -1.0, "outer_atoms_move_out_from_slab_middle_A": {"O": 0.06}}, "ground_state": {"method": "r²SCAN", "program": "dft", "energy_above_hull_meV_per_atom": 0, "magnetic_order": "none"}, "notes_on_the_results": {"notes": ["The surface stress isn't converged with thickness: a thinner slab gives -1.3 N/m."]}, "run_times": {"this_property": ["The learned potential PET-OMat, first guess at the structure, which DFT may not use (36 atoms): 9 s on 4 vCPUs (Intel Xeon).", "The learned potential PET-OMat, screening and relaxations of candidate slabs, 4 runs: from 1.9 min (at most 128 atoms, 1 face) to 18 min (at most 128 atoms, 12 faces) on 16 vCPUs (AMD EPYC), summing to 29 min.", "r²SCAN relaxation in a fixed cell, 6 runs (cell with vacuum): from 21 s (36 atoms, 9 k-points, 8 steps) to 4.5 min (180 atoms, 6 k-points, 8 steps) on 16 vCPUs, summing to 9.3 min.", "r²SCAN single point, 4 runs: from 22 s (36 atoms, 32 k-points) to 2.4 min (108 atoms, 6 k-points, cell with vacuum) on 4 vCPUs, summing to 4.2 min.", "r²SCAN single point, 8 runs: from 10 s (36 atoms, 36 k-points) to 88 s (180 atoms, 6 k-points, cell with vacuum) on 16 vCPUs (AMD EPYC), summing to 4.4 min.", "r²SCAN single point with band energies, 3 runs (cell with vacuum): from 67 s (72 atoms, 12 k-points, bands at 29 k-points) to 4.2 min (180 atoms, 6 k-points, bands at 17 k-points) on 16 vCPUs (AMD EPYC), summing to 7.1 min.", "r²SCAN single point with band energies (36 atoms, 18 k-points, bands at 1 k-point): 15 s on 4 vCPUs (AMD EPYC).", "HSE06 single point (36 atoms, 18 k-points): 22 s on 16 vCPUs (AMD EPYC).", "HSE06 single point (108 atoms, 2 k-points, cell with vacuum): 80 min on 32 vCPUs (AMD EPYC).", "HSE06 single point, 2 runs (cell with vacuum): 5.9 min (36 atoms, 6 k-points) and 61 min (72 atoms, 3 k-points) on 16 vCPUs (AMD EPYC).", "Together these used 74 vCPU-hours.", "These runs were for 3 cuts of its faces together."]}}